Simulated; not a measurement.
{"formula": "Ca10(PO4)6Te", "space_group": "P-3", "property": "band gap under pressure", "method": {"name": "r²SCAN, from cells of slightly less and more volume with the shape and atoms relaxed, at 0 K", "program": "dft", "known_error": "In our tests of r²SCAN on nine mostly stiff crystals without moments, the gap's dE/d ln V was on average 1.0 eV from the measured one and its dE/dP 7 meV per GPa, though a soft crystal's error per GPa can be many times that."}, "notes": ["The slopes leave out spin–orbit coupling, which can change them.", "The remaining notes are on the crystal's structure and ground state.", "The gap in r²SCAN is typically 20 to 30% too narrow, by our tests.", "With spin–orbit coupling a gap in r²SCAN is usually too narrow, so it needn't be nearer the real one than the gap without."], "caution": "Some of these results are doubtful; see the notes after them.", "structure": {"cell": {"a": 9.58, "c": 6.847}, "sites": [["Ca", "2d", "1/3", "2/3", 0.0098], ["Ca", "2d", "1/3", "2/3", 0.5187], ["Ca", "6g", 0.0176, 0.273, 0.7398], ["P", "6g", 0.0302, 0.4024, 0.2476], ["O", "6g", 0.0735, 0.3096, 0.3977], ["O", "6g", 0.0965, 0.3964, 0.0461], ["O", "6g", 0.1171, 0.5838, 0.3031], ["O", "6g", 0.1548, 0.6706, 0.7523], ["Te", "1a", 0, 0, 0]], "relaxed_in": "r²SCAN", "starting_structure": "a guess, made by putting other elements into another crystal's structure, and relaxing or resizing it with learned potentials"}, "values": {"gap_slope_with_pressure_meV_per_GPa": null, "gap_slope_with_log_volume_eV": null, "least_direct_gap_slope_with_log_volume_eV": null, "hydrostatic_bulk_modulus_GPa": 86.1}, "ground_state": {"method": "r²SCAN", "program": "dft", "energy_above_hull_meV_per_atom": 0, "band_gap_eV": 3.93, "band_gap_with_spin_orbit_eV": 3.75, "magnetic_order": "none"}, "notes_on_the_results": {"notes": ["With 2% less and more volume (steps of 0.02 in ln V), and the shape and atoms relaxed, the pressure changes by +1.83 and −1.62 GPa, which is a bulk modulus of 86.1 GPa. Each 1% of volume changes a by 0.40% and c by 0.19%.", "The r²SCAN gap changes by +29 meV when squeezed and by −41 meV when stretched. Those make no single slope. The squeezed side alone gives a dE/d ln V of −1.47 eV and the stretched side −2.04, and neither counts as a result.", "The least direct gap changes by +32 meV when squeezed and by −44 meV when stretched. Those make no single slope. The squeezed side alone gives a dE/d ln V of −1.61 eV and the stretched side −2.19, and neither counts as a result.", "The remaining notes are on the crystal's structure and ground state.", "The ground state's band edges weren't searched for again with spin–orbit coupling, so its gap with that may be too wide."]}, "run_times": {"this_property": ["r²SCAN relaxation in a fixed cell, 7 runs (41 atoms, 96 k-points): from 24 s (2 steps) to 57 s (5 steps) on 16 vCPUs (AMD EPYC), summing to 4.3 min.", "r²SCAN single point with band energies, 3 runs (41 atoms, 24 k-points, bands at 26 k-points): 20 to 22 s each on 16 vCPUs, summing to 62 s.", "Together these used 85 vCPU-minutes."]}}